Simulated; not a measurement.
{"formula": "K3CoH6", "space_group": "Pnma", "property": "relaxed structure and formation energy", "method": {"name": "r²SCAN", "program": "dft", "known_error": "On compounds other than oxides and halides in our tests, it missed measured formation enthalpies by 0.06 eV per atom and volumes by 1.6% on average. Its competing phases and elements may have used any of our builds. Put on one zero, their energies agreed within 0.13 meV per atom in nine of ten, but about one magnetic run in fifty ended in another state."}, "notes": ["A learned potential took the relaxation's first steps, and DFT finished it. No distortion of lower symmetry was looked for, except any that an order of spins or orbitals brings, so the crystal may be unstable against one.", "The hull is built from a list of measured and predicted phases of these elements, in the same method. Most of those were relaxed by a learned potential and then loosely by DFT, which in a few left the potential's cell as it was.", "In our tests the cohesive energies of 22 transition metals missed by 0.4 eV per atom on average, and a compound carries its elements' errors in proportion.", "The formation energy leaves out zero-point energy, which matters with so much hydrogen.", "A label such as K1 counts that element's sites, in the structure's order.", "The formation energy is relative to bcc K, ferromagnetic fcc Co (lower in r²SCAN than its usual form) and H₂ molecules.", "The gap in r²SCAN is typically 20 to 30% too narrow, by our tests."], "values": {"formation_energy_eV_per_atom": -0.303, "energy_above_hull_meV_per_atom": 0, "cohesive_energy_eV_per_atom": 2.43, "band_gap_eV": 2.46, "gap_is_direct": true, "least_direct_gap_eV": 2.46, "density_g_per_cm3": 2.02, "volume_Å3_per_atom": 15.02, "magnetic_order": "none", "dimensions_of_bonding": 3, "is_polar": false, "nearest_neighbours_Å": {"Co–H": 1.53, "K–H": 2.49}, "neighbours": {"K1": "8 H at 2.69 to 2.96 Å", "K2": "7 H at 2.49 to 2.84 Å", "K3": "10 H at 2.55 to 2.86 Å", "Co": "6 H at 1.53 to 1.58 Å [CoH₆ octahedron]", "H1, H3 and H4": "1 Co at 1.53 to 1.58 Å and 4 K at 2.49 to 2.86 Å", "H2": "1 Co at 1.57 Å and 5 K at 2.65 to 2.96 Å"}, "shortest_distances_of_other_pairs_Å": {"K–Co": 3.32, "K–K": 3.55}, "lowest_mixture_of_other_formulas": [{"formula": "K3Co2H9", "space_group": "P6_3/mmc", "share_of_atoms": 0.7, "formation_energy_eV_per_atom": -0.249, "structure_is_from": "Alexandria"}, {"formula": "KH", "space_group": "Fm-3m", "share_of_atoms": 0.3, "formation_energy_eV_per_atom": -0.292, "structure_is_from": "the Materials Project"}], "energy_above_that_mixture_meV_per_atom": -41}, "structure": {"cell": {"a": 10.052, "b": 5.664, "c": 10.552}, "sites": [["K", "4c", 0.0505, 0.25, 0.1244], ["K", "4c", 0.2104, 0.25, 0.7504], ["K", "4c", 0.395, 0.25, 0.0375], ["Co", "4c", 0.2217, 0.25, 0.4005], ["H", "4c", 0.1407, 0.25, 0.5236], ["H", "4c", 0.3004, 0.25, 0.2721], ["H", "8d", 0.1243, 0.06, 0.3477], ["H", "8d", 0.1851, 0.5515, 0.9561]], "relaxed_in": "r²SCAN", "before_relaxation": {"source": "a guess, made by putting other elements into another crystal's structure, and relaxing or resizing it with learned potentials", "space_group": "Pnma", "cell": {"a": 10.188, "b": 5.717, "c": 10.538}, "sites": [["K", "4c", 0.0458, 0.25, 0.1246], ["K", "4c", 0.2224, 0.25, 0.7467], ["K", "4c", 0.3949, 0.25, 0.0384], ["Co", "4c", 0.2199, 0.25, 0.4009], ["H", "4c", 0.1398, 0.25, 0.5237], ["H", "4c", 0.2962, 0.25, 0.2716], ["H", "8d", 0.1234, 0.0636, 0.3486], ["H", "8d", 0.1879, 0.5533, 0.9567]]}}, "notes_on_the_results": {"notes": ["Another structure of this formula, one from Alexandria in space group Fm-3m, lies 4 meV per atom above the crystal, which counts as a tie, and its volume is about 10% smaller.", "The relaxed crystal is itself among the listed phases, one built by analogy with a form of Na₃CoH₆.", "No moments survive from a start with parallel spins.", "The band gap is direct, at Γ. The valence bands are as high at the zone-boundary point k = (0.5, 0, 0.5), to within 0.01 eV. Here k is in the reciprocal axes of the conventional cell."]}, "run_times": {"relaxation_and_ground_state": ["The learned potential PET-OMat, first guess at the structure, which DFT may not use (40 atoms): 15 s on 4 vCPUs (AMD EPYC).", "r²SCAN single point, 2 runs (40 atoms): 20 s (72 k-points) and 22 s (16 k-points, spin-polarised) on 16 vCPUs.", "r²SCAN relaxation (40 atoms, 16 k-points, 4 steps): 13 s on 16 vCPUs (Intel Xeon).", "r²SCAN single point with band energies, 2 runs (40 atoms, 16 k-points): 11 s (bands at 27 k-points) and 18 s (bands at 55 k-points) on 16 vCPUs (Intel Xeon).", "Together these used 23 vCPU-minutes."]}}